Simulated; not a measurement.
{"series": "Exchange of Me in SiMe3(NEt2) with a co-reactant, in the gas", "what_changes": "the co-reactant", "about": "These values are gathered from the members' own records, and the series may have further members that aren't given here. A pair of members is compared in the methods that have both. The methods disagree on it if two put it in opposite orders, each by more than any stated margin, and it's otherwise too close to tell if one is within that margin. Signs are counted likewise. A percentage is null where the mean size is within the margin. Agreement between methods doesn't show that they're right.", "quantities": [{"quantity": "the reaction's enthalpy at 298 K, in kJ/mol", "methods_and_checks": ["Single points, in Gaussian bases, on PBE0-D3(BJ) structures, with shared vibrational and spin–orbit terms. CCSD(T) is in a triple-zeta basis, with MP2's correction to quadruple zeta. A member may never have been made. The check that follows covers only the members that are marked as within it. On 30 measured exchange enthalpies (nearly all the mean, per ligand, of replacing all of a centre's halides, methyls or hydrides with HF or water), ωB97M-V is off by a mean of 5 kJ/mol (11%), and passes the marks that were set beforehand."], "members": [{"member": "HF, which leaves F on the centre and gives H–Me", "note": "It's within the check.", "ωB97M-V": -163.1, "PBE0-D3(BJ)": -154.0, "r²SCAN-D4": -168.2, "ωB97M(2)": -163.2, "CCSD(T)": -163.1}, {"member": "NH3, which leaves NH2 on the centre and gives H–Me", "note": "It's within the check.", "ωB97M-V": -65.8, "PBE0-D3(BJ)": -61.8, "r²SCAN-D4": -67.2, "ωB97M(2)": -66.8, "CCSD(T)": -67.2}, {"member": "H2O, which leaves OH on the centre and gives H–Me", "note": "It's within the check.", "ωB97M-V": -112.2, "PBE0-D3(BJ)": -105.5, "r²SCAN-D4": -116.1, "ωB97M(2)": -113.2, "CCSD(T)": -113.4}], "agreement": {"margin": 4.0, "all methods": {"on_each_member's_sign": {"agree": 3, "disagree": 0}, "on_each_pair's_order": {"agree": 3, "disagree": 0}}, "PBE0-D3(BJ) against ωB97M-V": {"on_each_member's_sign": {"agree": 3, "disagree": 0}, "on_each_pair's_order": {"agree": 3, "disagree": 0}, "mean_difference": 6.6, "mean_absolute_difference_as_percent_of_the_mean_size": 5.8, "mean_absolute_difference_in_changes_between_members_as_percent_of_their_mean_size": 5.2}, "r²SCAN-D4 against ωB97M-V": {"on_each_member's_sign": {"agree": 3, "disagree": 0}, "on_each_pair's_order": {"agree": 3, "disagree": 0}, "mean_difference": -3.47, "mean_absolute_difference_as_percent_of_the_mean_size": 3.0, "mean_absolute_difference_in_changes_between_members_as_percent_of_their_mean_size": 3.8}, "ωB97M(2) against ωB97M-V": {"on_each_member's_sign": {"agree": 3, "disagree": 0}, "on_each_pair's_order": {"agree": 3, "disagree": 0}, "mean_difference": -0.7, "mean_absolute_difference_as_percent_of_the_mean_size": 0.6, "mean_absolute_difference_in_changes_between_members_as_percent_of_their_mean_size": 0.9}, "CCSD(T) against ωB97M-V": {"on_each_member's_sign": {"agree": 3, "disagree": 0}, "on_each_pair's_order": {"agree": 3, "disagree": 0}, "mean_difference": -0.867, "mean_absolute_difference_as_percent_of_the_mean_size": 0.8, "mean_absolute_difference_in_changes_between_members_as_percent_of_their_mean_size": 1.4}}}, {"quantity": "the saddle point's enthalpy over the separate reactants at 298 K, in kJ/mol", "methods_and_checks": ["Single points, in Gaussian bases, on PBE0-D3(BJ) structures, with shared vibrational and spin–orbit terms. CCSD(T) is in a triple-zeta basis, with MP2's correction to quadruple zeta. A member may never have been made. The check that follows covers only the members that are marked as within it. A check on 9 measured activation energies (of β-hydride elimination from alkyls of B, Al and Ga, and of the decay of SiH4, Si2H6 and GeH4) missed its marks, as only 5 gave a saddle in PBE0. With ωB97M-V added for such saddles, 9 of the same cases give one, and ωB97M-V is off by a mean of 10 kJ/mol (6.3%), and most on Si2H6, whose saddle lies under its products. Its changes between like molecules are 83% off, and too few are clear for a verdict. Any complex of the two reactants isn't calculated here. Where a Lewis acid meets a base such as NH3 or H2O, the barrier from their complex can be higher by 100 kJ/mol or more."], "members": [{"member": "HF, which leaves F on the centre and gives H–Me", "ωB97M-V": 127.2, "PBE0-D3(BJ)": 124.9, "r²SCAN-D4": 112.1, "ωB97M(2)": 134.9, "CCSD(T)": 141.3}, {"member": "NH3, which leaves NH2 on the centre and gives H–Me", "ωB97M-V": 212.2, "PBE0-D3(BJ)": 203.6, "r²SCAN-D4": 202.5, "ωB97M(2)": 218.3, "CCSD(T)": 217.9}, {"member": "H2O, which leaves OH on the centre and gives H–Me", "ωB97M-V": 183.2, "PBE0-D3(BJ)": 177.4, "r²SCAN-D4": 167.6, "ωB97M(2)": 188.8, "CCSD(T)": 189.6}], "agreement": {"margin": 4.0, "all methods": {"on_each_member's_sign": {"agree": 3, "disagree": 0}, "on_each_pair's_order": {"agree": 3, "disagree": 0}}, "PBE0-D3(BJ) against ωB97M-V": {"on_each_member's_sign": {"agree": 3, "disagree": 0}, "on_each_pair's_order": {"agree": 3, "disagree": 0}, "mean_difference": -5.57, "mean_absolute_difference_as_percent_of_the_mean_size": 3.2, "mean_absolute_difference_in_changes_between_members_as_percent_of_their_mean_size": 7.4}, "r²SCAN-D4 against ωB97M-V": {"on_each_member's_sign": {"agree": 3, "disagree": 0}, "on_each_pair's_order": {"agree": 3, "disagree": 0}, "mean_difference": -13.5, "mean_absolute_difference_as_percent_of_the_mean_size": 7.7, "mean_absolute_difference_in_changes_between_members_as_percent_of_their_mean_size": 6.9}, "ωB97M(2) against ωB97M-V": {"on_each_member's_sign": {"agree": 3, "disagree": 0}, "on_each_pair's_order": {"agree": 3, "disagree": 0}, "mean_difference": 6.47, "mean_absolute_difference_as_percent_of_the_mean_size": 3.7, "mean_absolute_difference_in_changes_between_members_as_percent_of_their_mean_size": 2.5}, "CCSD(T) against ωB97M-V": {"on_each_member's_sign": {"agree": 3, "disagree": 0}, "on_each_pair's_order": {"agree": 3, "disagree": 0}, "mean_difference": 8.73, "mean_absolute_difference_as_percent_of_the_mean_size": 5.0, "mean_absolute_difference_in_changes_between_members_as_percent_of_their_mean_size": 9.9}}}]}